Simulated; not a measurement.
{"material": "amorphous SiO₂/largely crystalline HfO₂ with an oxide layer of 75% Nb and 25% Lu", "family": "dipole layers between amorphous silica and largely crystalline hafnia", "design": {"dopant": "Lu", "codopant": "Nb", "share": 75}, "added_cations_1e14_per_cm2": {"Lu": 1.81, "Nb": 5.44}, "method": "Learned potentials made this structure. NEP89 quenched the two films, and PET-MAD relaxed them, and then, with every mass set to 25 u, melted the middle of the stack at 5000 K, held it at 3200 K for 4.5 ps, cooled it to 1400 K in 9 ps and then to 100 K, and relaxed it. r²SCAN at 500 eV (PAW, Γ point, dipole correction) then relaxed it for up to 12 steps, towards 0.12 eV/Å. Atoms tagged 0 stayed where the potentials put them, and those tagged 2 moved as one body. The undoped stacks' and crystalline oxides' values were calculated beforehand in the DFT code, with the same PAW files. A threshold shift is the vacuum step of a blank, which is the same stack with a layer of HfO₂, less this stack's.", "check_against_measurements": "This method missed its check: for six elements, differences between mean shifts were 0.32 V off, where 0.25 was allowed and predicting no change gives 0.44. That supports a large change's direction, and not its size. The other quantities are unchecked. No measured shift was compared for Lu. No measured shift was compared for Nb.", "limits": "There is no silicon channel, gate metal or fixed charge, and the layer was put at the interface by hand. The potentials have no explicit long-range electrostatics. PET-MAD's energies favour large dipoles more than r²SCAN's do, so it probably exaggerates differences between layers. The slab's free faces can set its gap. The melt's height is fixed by an assumed volume for each oxide, which the added thickness mostly repeats.", "note": "This is one small glass. Its step scatters from glass to glass by 0.6 to 1.2 V, depending on the layer, so only the mean of many is a prediction. A state's shares are as the DFT code divides it among the atoms, and another division would give other shares.", "zero_of_the_shifts": "The blank only adds HfO₂ to HfO₂, which should shift nothing, yet its vacuum step lies 0.26 ± 0.05 V from that of the stack with no layer, for an unknown cause. So the zero of these shifts is unsure by about that much, and those from the blank were mostly more negative than the measured ones. This layer's mean shift is negative from the blank and positive from the stack with no layer, so the calculation doesn't show which way it moves a threshold.", "threshold_shift_of_all_cells_V": {"mean": -0.07, "standard_error": 0.066, "cells": 128, "mean_from_the_stack_with_no_layer": 0.194}, "r2SCAN": {"vacuum_step_hafnia_less_silica_eV": -1.697, "slab_gap_eV": 3.142, "highest_filled_state_shares": {"O": 0.94, "Si": 0.0, "Hf": 0.05, "Lu": 0.0, "Nb": 0.0}, "lowest_empty_state_shares": {"O": 0.32, "Si": 0.0, "Hf": 0.05, "Lu": 0.0, "Nb": 0.63}, "threshold_shift_V": 0.204, "largest_force_left_eV_per_angstrom": 0.119, "dopants": {"Lu": {"effective_coordination_number": 5.23, "oxygen_bond_angstrom": 2.2, "share_of_its_oxygens_on_Si": 0.3, "share_of_its_oxygens_on_Hf": 0.6}, "Nb": {"effective_coordination_number": 5.39, "oxygen_bond_angstrom": 1.967, "share_of_its_oxygens_on_Si": 0.13, "share_of_its_oxygens_on_Hf": 0.84}}, "Si_O_Si_bridges": 44, "oxygens_on_one_Si": 8, "O_O_bonds": 0}, "HSE06_on_that_structure": {"vacuum_step_hafnia_less_silica_eV": -1.791, "slab_gap_eV": 4.214}, "structure_from_the_learned_potentials": {"cell_angstrom": [10.5, 10.5, 30.0], "elements": "O Si Si O O Si Si O O Si O O Si O O O O O Si O O O O O O O O O Si O O Si O O O Si Si O O O Si O O O Si O O Si O O Si Si Si O Si O O O O Si O O Si Si Si O Si Si O O O O Hf Hf O Hf Hf O O O Hf Hf O O O O O O O O O O Hf O O O Hf Hf Hf O O O O O O Hf O Hf O O O O O O O O O Hf Hf Hf O O O Hf O O O Hf O O Hf Hf Hf O O Hf O O Hf O O Hf O Hf Lu Nb O O Nb O O O Lu Nb Nb O O O O O O O O O O Nb O O Nb O", "tags": "10001011111010010011000010101010111011110000100001011100011010100010011012111211221212221212222112122111222112121122222121111112121121222211112211111111111111111111111111", "positions_angstrom": [[10.181, 0.096, 10.153], [2.773, 7.508, 6.279], [5.548, 6.995, 7.083], [3.584, 1.217, 8.024], [6.446, 8.441, 11.189], [3.217, 6.475, 8.789], [0.002, 4.955, 10.753], [2.758, 1.698, 10.419], [4.682, 10.252, 9.984], [6.862, 7.666, 12.558], [7.772, 2.613, 9.374], [2.497, 7.604, 7.878], [1.468, 9.215, 13.337], [8.548, 8.969, 6.121], [0.393, 4.509, 6.857], [0.092, 9.735, 12.646], [6.854, 7.806, 7.595], [10.115, 5.268, 9.22], [4.049, 1.206, 9.583], [7.034, 6.087, 12.359], [9.142, 8.653, 8.691], [6.147, 5.694, 6.321], [2.276, 0.732, 5.891], [8.913, 0.657, 7.658], [1.12, 3.795, 10.798], [10.33, 0.14, 5.514], [2.529, 10.26, 13.853], [8.212, 4.478, 7.565], [10.219, 0.527, 11.732], [4.796, 1.503, 5.741], [9.108, 4.645, 11.475], [2.027, 4.667, 6.811], [2.962, 6.7, 10.346], [8.843, 1.205, 12.265], [5.185, 2.266, 10.055], [0.05, 9.358, 9.111], [6.27, 3.309, 9.537], [0.874, 1.575, 12.075], [5.719, 0.07, 12.375], [2.257, 8.254, 12.271], [6.69, 4.342, 7.022], [7.545, 0.778, 5.397], [4.416, 7.71, 6.126], [2.776, 3.269, 6.401], [6.07, 10.038, 10.89], [5.593, 3.934, 8.164], [2.401, 5.958, 5.843], [9.656, 5.201, 7.673], [9.346, 6.672, 7.062], [9.837, 3.191, 13.808], [8.824, 0.057, 6.126], [1.967, 2.596, 11.508], [1.679, 7.397, 11.039], [0.934, 8.348, 9.984], [1.202, 10.078, 6.219], [2.55, 5.073, 8.299], [4.798, 6.534, 8.443], [0.624, 6.261, 11.515], [6.549, 4.482, 10.576], [6.364, 1.635, 6.154], [7.377, 3.379, 12.844], [6.475, 1.238, 7.737], [8.52, 2.345, 13.39], [3.366, 1.736, 6.508], [7.773, 1.135, 8.72], [0.888, 9.844, 7.809], [7.537, 4.655, 11.846], [8.456, 7.984, 7.387], [6.737, 3.186, 5.909], [3.294, 6.013, 14.093], [7.296, 0.116, 9.926], [1.851, 8.677, 5.625], [0.956, 3.474, 20.461], [4.555, 2.245, 24.177], [6.393, 9.875, 21.017], [8.02, 3.386, 20.367], [0.862, 8.456, 20.5], [2.804, 1.096, 24.601], [8.019, 1.66, 14.794], [4.413, 4.606, 19.002], [2.802, 10.162, 23.073], [6.307, 10.161, 23.072], [2.753, 4.585, 20.904], [4.554, 3.498, 22.595], [4.051, 1.88, 18.768], [6.307, 8.788, 24.542], [9.805, 8.787, 24.553], [8.065, 8.75, 22.59], [5.787, 7.45, 16.701], [2.802, 6.349, 24.602], [1.588, 4.528, 15.222], [4.555, 0.773, 22.786], [9.802, 4.907, 23.078], [8.054, 6.026, 22.782], [6.305, 1.096, 24.6], [9.776, 9.991, 20.98], [6.099, 5.744, 19.272], [4.554, 7.495, 24.174], [3.972, 8.462, 17.34], [1.046, 8.749, 22.59], [8.057, 3.5, 22.593], [2.708, 1.981, 20.801], [8.491, 2.147, 18.73], [5.285, 9.549, 18.583], [1.053, 0.776, 22.785], [2.801, 4.908, 23.08], [4.553, 6.023, 22.787], [1.992, 6.63, 15.698], [7.649, 4.703, 18.86], [6.306, 3.537, 24.548], [0.891, 9.944, 19.108], [8.056, 0.776, 22.782], [2.995, 9.79, 20.645], [9.824, 4.548, 20.939], [1.053, 3.498, 22.598], [2.8, 8.788, 24.542], [6.304, 6.348, 24.6], [8.056, 2.243, 24.175], [6.304, 4.909, 23.077], [3.395, 3.928, 14.44], [4.555, 8.748, 22.59], [0.003, 6.456, 16.012], [0.983, 1.897, 18.921], [4.899, 8.754, 20.414], [8.78, 5.889, 14.36], [3.49, 8.092, 15.403], [8.33, 9.823, 18.886], [8.056, 7.495, 24.173], [2.196, 7.021, 20.332], [9.8, 3.535, 24.551], [8.158, 8.669, 20.528], [10.055, 4.574, 15.204], [1.051, 7.496, 24.174], [9.783, 2.024, 20.716], [9.801, 6.344, 24.602], [9.804, 10.157, 23.075], [9.804, 1.092, 24.603], [1.052, 6.024, 22.786], [4.623, 1.187, 16.936], [1.37, 4.654, 18.744], [5.37, 4.738, 14.705], [4.518, 3.122, 20.488], [2.804, 3.538, 24.553], [1.053, 2.242, 24.18], [4.538, 9.718, 13.897], [9.367, 7.633, 14.693], [9.662, 0.697, 17.095], [3.951, 2.384, 15.593], [2.762, 5.813, 19.013], [9.725, 7.475, 20.254], [3.7, 5.729, 16.583], [6.661, 1.197, 17.121], [6.982, 9.433, 17.153], [2.485, 0.746, 19.312], [9.752, 0.745, 19.282], [5.163, 9.995, 15.93], [6.595, 7.433, 20.248], [2.19, 7.351, 17.689], [8.242, 8.231, 13.23], [9.056, 3.655, 16.583], [5.666, 7.779, 13.726], [8.506, 8.509, 15.996], [3.067, 10.388, 17.593], [0.84, 8.153, 14.455], [4.411, 7.212, 19.043], [4.939, 6.447, 15.156], [6.172, 4.779, 20.983], [6.3, 2.325, 20.475], [8.386, 1.922, 16.688], [2.899, 3.176, 12.703]]}, "structure_after_r2SCAN": {"cell_angstrom": [10.5, 10.5, 30.0], "elements": "O Si Si O O Si Si O O Si O O Si O O O O O Si O O O O O O O O O Si O O Si O O O Si Si O O O Si O O O Si O O Si O O Si Si Si O Si O O O O Si O O Si Si Si O Si Si O O O O Hf Hf O Hf Hf O O O Hf Hf O O O O O O O O O O Hf O O O Hf Hf Hf O O O O O O Hf O Hf O O O O O O O O O Hf Hf Hf O O O Hf O O O Hf O O Hf Hf Hf O O Hf O O Hf O O Hf O Hf Lu Nb O O Nb O O O Lu Nb Nb O O O O O O O O O O Nb O O Nb O", "tags": "10001011111010010011000010101010111011110000100001011100011010100010011012111211221212221212222112122111222112121122222121111112121121222211112211111111111111111111111111", "positions_angstrom": [[10.184, 0.118, 10.116], [2.773, 7.508, 6.279], [5.548, 6.995, 7.083], [3.584, 1.217, 8.024], [6.386, 8.442, 11.157], [3.217, 6.475, 8.789], [-0.039, 4.966, 10.756], [2.733, 1.705, 10.403], [4.653, 10.253, 9.965], [6.798, 7.682, 12.53], [7.763, 2.609, 9.384], [2.497, 7.604, 7.878], [1.386, 9.257, 13.295], [8.548, 8.969, 6.121], [0.393, 4.509, 6.857], [0.004, 9.742, 12.599], [6.854, 7.806, 7.595], [10.115, 5.268, 9.22], [4.031, 1.213, 9.579], [6.925, 6.1, 12.346], [9.142, 8.653, 8.691], [6.147, 5.694, 6.321], [2.276, 0.732, 5.891], [8.913, 0.657, 7.658], [1.034, 3.769, 10.794], [10.33, 0.14, 5.514], [2.43, 10.32, 13.806], [8.212, 4.478, 7.565], [10.186, 0.55, 11.689], [4.796, 1.503, 5.741], [9.046, 4.727, 11.463], [2.027, 4.667, 6.811], [2.961, 6.703, 10.351], [8.807, 1.253, 12.166], [5.171, 2.265, 10.06], [0.05, 9.358, 9.111], [6.257, 3.303, 9.531], [0.864, 1.556, 12.076], [5.694, 0.086, 12.338], [2.216, 8.286, 12.262], [6.69, 4.342, 7.022], [7.545, 0.778, 5.397], [4.416, 7.71, 6.126], [2.776, 3.269, 6.401], [6.043, 10.044, 10.86], [5.593, 3.934, 8.164], [2.401, 5.958, 5.843], [9.656, 5.201, 7.673], [9.346, 6.672, 7.062], [9.782, 3.23, 13.722], [8.824, 0.057, 6.126], [1.924, 2.595, 11.482], [1.671, 7.394, 11.034], [0.922, 8.338, 9.98], [1.202, 10.078, 6.219], [2.55, 5.073, 8.299], [4.798, 6.534, 8.443], [0.628, 6.252, 11.52], [6.513, 4.505, 10.54], [6.364, 1.635, 6.154], [7.312, 3.4, 12.795], [6.475, 1.238, 7.737], [8.475, 2.371, 13.307], [3.366, 1.736, 6.508], [7.773, 1.135, 8.72], [0.888, 9.844, 7.809], [7.475, 4.692, 11.822], [8.456, 7.984, 7.387], [6.737, 3.186, 5.909], [3.262, 6.059, 14.032], [7.283, 0.106, 9.912], [1.851, 8.677, 5.625], [0.803, 3.711, 20.303], [4.422, 2.524, 24.022], [6.264, 10.109, 20.869], [7.875, 3.644, 20.202], [0.729, 8.689, 20.369], [2.671, 1.376, 24.446], [7.976, 1.655, 14.689], [4.299, 4.806, 18.862], [2.669, 10.441, 22.919], [6.175, 10.44, 22.917], [2.632, 4.852, 20.748], [4.422, 3.777, 22.44], [3.964, 2.045, 18.676], [6.174, 9.067, 24.387], [9.672, 9.066, 24.398], [7.933, 9.029, 22.435], [5.67, 7.516, 16.717], [2.67, 6.628, 24.447], [1.527, 4.591, 15.134], [4.422, 1.052, 22.631], [9.67, 5.186, 22.923], [7.922, 6.305, 22.627], [6.173, 1.375, 24.445], [9.624, 10.267, 20.826], [5.972, 5.985, 19.036], [4.422, 7.774, 24.019], [3.801, 8.638, 17.217], [0.914, 9.028, 22.435], [7.924, 3.779, 22.438], [2.548, 2.252, 20.651], [8.287, 2.299, 18.604], [5.126, 9.773, 18.438], [0.921, 1.056, 22.63], [2.668, 5.188, 22.925], [4.42, 6.302, 22.632], [1.897, 6.686, 15.604], [7.49, 4.889, 18.649], [6.173, 3.816, 24.393], [0.763, 10.171, 18.983], [7.924, 1.055, 22.627], [2.871, 10.052, 20.512], [9.688, 4.807, 20.779], [0.921, 3.777, 22.443], [2.668, 9.068, 24.387], [6.172, 6.627, 24.446], [7.924, 2.522, 24.021], [6.172, 5.189, 22.922], [3.324, 3.99, 14.368], [4.423, 9.027, 22.435], [-0.087, 6.489, 15.942], [0.844, 2.12, 18.77], [4.775, 8.996, 20.261], [8.714, 5.925, 14.265], [3.421, 8.146, 15.292], [8.205, 10.018, 18.725], [7.923, 7.774, 24.018], [2.011, 7.245, 20.161], [9.668, 3.814, 24.397], [8.025, 8.906, 20.383], [9.984, 4.618, 15.107], [0.918, 7.775, 24.02], [9.66, 2.295, 20.562], [9.669, 6.623, 24.448], [9.672, 10.436, 22.921], [9.672, 1.371, 24.448], [0.919, 6.303, 22.632], [4.536, 1.281, 16.881], [1.247, 4.846, 18.574], [5.313, 4.795, 14.724], [4.382, 3.363, 20.347], [2.672, 3.817, 24.398], [0.921, 2.522, 24.025], [4.438, 9.728, 13.813], [9.294, 7.662, 14.648], [9.623, 0.881, 17.017], [3.858, 2.481, 15.556], [2.636, 6.0, 18.884], [9.591, 7.722, 20.152], [3.581, 5.833, 16.565], [6.566, 1.269, 16.957], [6.853, 9.499, 17.044], [2.34, 0.975, 19.18], [9.613, 0.966, 19.15], [5.016, 10.062, 15.843], [6.495, 7.709, 19.934], [2.043, 7.526, 17.524], [8.189, 8.246, 13.169], [8.912, 3.768, 16.465], [5.628, 7.817, 13.716], [8.384, 8.51, 15.94], [2.913, 10.564, 17.479], [0.765, 8.194, 14.409], [4.221, 7.433, 18.955], [4.862, 6.502, 15.135], [6.073, 5.098, 20.808], [6.169, 2.594, 20.393], [8.288, 2.025, 16.564], [2.868, 3.213, 12.643]]}, "run_times": ["melt and quench of 2 cells with the learned potential PET-MAD, 64 runs (170 atoms): 2,197 to 5,024 s each on 4 vCPUs (AMD EPYC, Intel Xeon).", "r²SCAN relaxation, 128 runs (170 atoms): 110 to 1,292 s each on 16 vCPUs (AMD EPYC, Intel Xeon).", "HSE06 single point, 4 runs (170 atoms): 473 to 808 s each on 16 vCPUs (AMD EPYC, Intel Xeon)."]}